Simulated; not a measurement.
{"material": "amorphous Si₂Ta₂O₉ on SiGe₃", "family": "amorphous insulators on silicon, germanium and other cubic channels", "design": {"channel": "SiGe3", "host": "Ta", "guest": "Si", "share": 0.5, "nitrogen": 0}, "what": "one periodic stack of amorphous Si₂Ta₂O₉ and SiGe₃(001), with two interfaces", "formula": "Ta20Ge64O106Si44", "method": "A stack is periodic, with two abrupt interfaces on SiGe₃(001), and has no native oxide, interlayer, hydrogen or fixed charge. The insulator has just enough extra anions to take the electrons of the faces' cut bonds. The channel is an unstrained, ordered cell of eight atoms, and not a random alloy. The insulator was melted and quenched between the faces by the learned potential PET-MAD, with every mass set to 25 u, under restraints that keep the channel whole, its back bonds free of anions, the anions apart and the film unpolarised. Then r²SCAN relaxed it for up to about eight steps at one k-point, with the channel's inner planes held, and lined up the two sides by the potentials at their atoms. The insulator's edges are medians over 6 cells of the glass alone, which PET-MAD quenched and r²SCAN relaxed. They are from PBE0 with 1/ε∞ of exact exchange, in one snapshot of PET-MAD's zero-point and 300 K vibrations. The channel's edges are HSE06's at r²SCAN's lattice, with the valence edge raised as spin–orbit coupling raises r²SCAN's. The code is our DFT code, but for the channel's lattice and spin–orbit shift and the glass's ε∞, which are VASP's.", "check_against_measurements": {"summary": "This method failed its check, against internal photoemission from one group on 12 channels and photoemission from seven groups on silicon. Between channels, a change in the insulator's conduction edge over the channel's valence edge was 0.68 eV off (root mean square), where 0.5 was allowed and predicting no change gives 0.70. A change of insulator was 0.69 eV off for electrons, against 0.64, and 0.87 for holes, against 0.92. Without silica, both were about twice as far off as predicting no change. Against internal photoemission, the conduction edges of insulators other than silica lay 0.5 eV too low on silicon, on average, and 0.5 eV too high on germanium. Barriers for holes were 0.7 eV too high on average, and Al₂O₃'s and HfO₂'s on silicon 0.9 to 2.3 eV too high. Nine of the alloy channels weren't compared, SiGe among them. The channel's gap, which the barrier for electrons subtracts, is unchecked, as are the density, the permittivity and the bonds.", "properties": {}}, "caveats": ["The potential feels no long-range field, and it sets where the ions near the interface end up, and so the interface's dipole. Melting eight pairs again in r²SCAN moved their mean barriers by up to 0.7 eV, and the standard errors leave that out.", "A stack has a gap if r²SCAN gives it over 0.3 eV at its one k-point. The others are averaged in, and the mean is unsound if they are the majority.", "By our own rule, a cell is partly crystallised if its cations' strongest Bragg peak is over half a perfect crystal's. Glassy ones have 0.15 to 0.4 of it, and some lie between.", "The hybrid's gaps of these glasses can miss those of real films by about 2 eV either way. Silica's is 9.9 eV against a measured 8.9 (Afanas'ev and Stesmans, 2000)."], "this_stack": {"electron_barrier_ev": 1.295, "hole_barrier_ev": 4.645, "r2scan_gap_at_one_k_point_ev": 0.753}, "mean_of_all_stacks": {"electron_barrier_ev": 1.589, "hole_barrier_ev": 4.35, "percent_with_a_gap": 100.0}, "partly_crystallised": false, "strongest_bragg_peak_of_the_cations": 0.211, "mean_atom_of_the_channel_faces": {"bonds_to_insulator_anions": 2.062, "bonds_to_insulator_cations": 0.0, "bonds_along_the_face": 0.0, "share_with_under_four_bonds": 0.062}, "largest_force_left_ev_angstrom": 0.44, "quench_ps": 13.8, "structure_from_learned_potential": {"lattice_angstrom": [[11.229, 0.0, 0.0], [0.0, 11.229, 0.0], [0.0, 0.0, 33.267]], "sites_fractional": [["Ge", 0.9824, 0.9961, 0.4087], ["Ge", 0.2643, 0.2775, 0.4233], ["Ge", 0.0242, 0.5351, 0.4236], ["Ge", 0.2258, 0.7692, 0.4248], ["Ge", 0.4623, 0.9617, 0.4239], ["Ge", 0.7469, 0.2813, 0.4148], ["Ge", 0.4793, 0.4883, 0.4248], ["Ge", 0.7726, 0.7941, 0.4167], ["Ge", 0.3676, 0.1219, 0.383], ["Ge", 0.363, 0.6353, 0.3838], ["Ge", 0.8601, 0.1364, 0.3749], ["Ge", 0.8718, 0.6294, 0.381], ["Si", 0.1234, 0.3849, 0.3811], ["Si", 0.1241, 0.8801, 0.3736], ["Si", 0.6139, 0.3923, 0.3757], ["Si", 0.6184, 0.8849, 0.3778], ["Si", 0.2513, 0.0028, 0.3371], ["Si", 0.251, 0.5024, 0.3394], ["Si", 0.7433, 0.0021, 0.3364], ["Si", 0.7496, 0.5041, 0.3378], ["Ge", 0.0036, 0.2557, 0.3385], ["Ge", 0.9992, 0.7487, 0.3367], ["Ge", 0.4976, 0.2486, 0.3391], ["Ge", 0.5, 0.7469, 0.3393], ["Ge", 0.1264, 0.1236, 0.2953], ["Ge", 0.3736, 0.3764, 0.2953], ["Ge", 0.1264, 0.6236, 0.2953], ["Ge", 0.3736, 0.8764, 0.2953], ["Ge", 0.6264, 0.1236, 0.2953], ["Ge", 0.8736, 0.3764, 0.2953], ["Ge", 0.6264, 0.6236, 0.2953], ["Ge", 0.8736, 0.8764, 0.2953], ["Ge", 0.0014, 0.9986, 0.2522], ["Ge", 0.2486, 0.2514, 0.2522], ["Ge", 0.0014, 0.4986, 0.2522], ["Ge", 0.2486, 0.7514, 0.2522], ["Ge", 0.5014, 0.9986, 0.2522], ["Ge", 0.7486, 0.2514, 0.2522], ["Ge", 0.5014, 0.4986, 0.2522], ["Ge", 0.7486, 0.7514, 0.2522], ["Ge", 0.3736, 0.1236, 0.21], ["Ge", 0.3736, 0.6236, 0.21], ["Ge", 0.8736, 0.1236, 0.21], ["Ge", 0.8736, 0.6236, 0.21], ["Si", 0.1264, 0.3764, 0.21], ["Si", 0.1264, 0.8764, 0.21], ["Si", 0.6264, 0.3764, 0.21], ["Si", 0.6264, 0.8764, 0.21], ["Si", 0.2486, 0.9986, 0.1688], ["Si", 0.2486, 0.4986, 0.1688], ["Si", 0.7486, 0.9986, 0.1688], ["Si", 0.7486, 0.4986, 0.1688], ["Ge", 0.0014, 0.2514, 0.1688], ["Ge", 0.0014, 0.7514, 0.1688], ["Ge", 0.5014, 0.2514, 0.1688], ["Ge", 0.5014, 0.7514, 0.1688], ["Ge", 0.1264, 0.1236, 0.1266], ["Ge", 0.3736, 0.3764, 0.1266], ["Ge", 0.1264, 0.6236, 0.1266], ["Ge", 0.3736, 0.8764, 0.1266], ["Ge", 0.6264, 0.1236, 0.1266], ["Ge", 0.8736, 0.3764, 0.1266], ["Ge", 0.6264, 0.6236, 0.1266], ["Ge", 0.8736, 0.8764, 0.1266], ["Ge", 0.0021, 0.9971, 0.0797], ["Ge", 0.248, 0.2551, 0.0812], ["Ge", 0.9974, 0.5056, 0.0829], ["Ge", 0.2497, 0.7496, 0.0836], ["Ge", 0.506, 0.0009, 0.0833], ["Ge", 0.7519, 0.2484, 0.0837], ["Ge", 0.5051, 0.4956, 0.0826], ["Ge", 0.7508, 0.7527, 0.0826], ["Ge", 0.3803, 0.13, 0.0408], ["Ge", 0.3849, 0.6308, 0.0429], ["Ge", 0.878, 0.1322, 0.0373], ["Ge", 0.8833, 0.6362, 0.0388], ["Si", 0.1352, 0.3973, 0.0407], ["Si", 0.1347, 0.8731, 0.039], ["Si", 0.6396, 0.3772, 0.0415], ["Si", 0.655, 0.9035, 0.0425], ["Si", 0.289, 0.9747, 0.0029], ["Si", 0.251, 0.5307, 0.9988], ["Si", 0.7596, 0.0579, 0.9828], ["Si", 0.7715, 0.4902, 0.9999], ["Ge", 0.9882, 0.2924, 0.0005], ["Ge", 0.0583, 0.7398, 0.9816], ["Ge", 0.5314, 0.2357, 0.9986], ["Ge", 0.511, 0.7819, 0.01], ["O", 0.7979, 0.5874, 0.6821], ["O", 0.36, 0.7481, 0.8116], ["O", 0.8962, 0.8828, 0.4327], ["O", 0.4407, 0.3994, 0.6542], ["O", 0.7351, 0.3322, 0.771], ["Si", 0.7587, 0.7343, 0.506], ["O", 0.5899, 0.6013, 0.643], ["Ta", 0.0806, 0.3198, 0.6816], ["O", 0.6567, 0.2071, 0.4504], ["O", 0.6075, 0.3512, 0.6005], ["Ta", 0.4226, 0.0131, 0.6309], ["O", 0.3847, 0.3684, 0.4387], ["Ta", 0.018, 0.4233, 0.855], ["O", 0.3552, 0.8578, 0.4398], ["O", 0.6306, 0.7269, 0.7957], ["O", 0.5551, 0.534, 0.5538], ["O", 0.1464, 0.1984, 0.8103], ["Si", 0.3093, 0.4025, 0.6341], ["O", 0.4957, 0.3014, 0.9493], ["O", 0.5132, 0.5332, 0.9195], ["O", 0.3467, 0.5025, 0.5995], ["O", 0.1638, 0.6217, 0.9746], ["O", 0.8501, 0.9465, 0.9627], ["O", 0.5794, 0.7346, 0.9655], ["Ta", 0.733, 0.271, 0.8265], ["Ta", 0.9368, 0.922, 0.9134], ["Si", 0.6175, 0.6364, 0.9308], ["Si", 0.7099, 0.075, 0.9012], ["Ta", 0.0281, 0.7687, 0.6984], ["Si", 0.6323, 0.3285, 0.7369], ["O", 0.673, 0.1785, 0.8701], ["O", 0.0245, 0.3113, 0.6187], ["O", 0.686, 0.3964, 0.6973], ["O", 0.7024, 0.3816, 0.5118], ["O", 0.2853, 0.0412, 0.6013], ["O", 0.0541, 0.0878, 0.4441], ["O", 0.128, 0.196, 0.5497], ["Ta", 0.0091, 0.8667, 0.6148], ["Si", 0.4327, 0.423, 0.934], ["O", 0.1028, 0.8063, 0.5673], ["O", 0.6784, 0.7894, 0.5423], ["O", 0.758, 0.1244, 0.7997], ["O", 0.8423, 0.9231, 0.7849], ["O", 0.9672, 0.5443, 0.8882], ["O", 0.9829, 0.522, 0.4759], ["O", 0.3785, 0.2762, 0.8196], ["O", 0.3915, 0.9484, 0.7732], ["O", 0.3295, 0.4565, 0.9663], ["O", 0.4302, 0.8392, 0.7052], ["O", 0.04, 0.0018, 0.5155], ["Si", 0.0206, 0.6271, 0.7853], ["Ta", 0.685, 0.8638, 0.5931], ["O", 0.9284, 0.3866, 0.6939], ["Si", 0.8415, 0.0595, 0.7676], ["Ta", 0.0747, 0.1633, 0.4955], ["Si", 0.9036, 0.3557, 0.5956], ["O", 0.6047, 0.9829, 0.9145], ["O", 0.0569, 0.0243, 0.8962], ["O", 0.2058, 0.2418, 0.4721], ["O", 0.821, 0.4283, 0.6278], ["Si", 0.6897, 0.6724, 0.6691], ["O", 0.768, 0.0185, 0.4974], ["Si", 0.3143, 0.5006, 0.8567], ["Ta", 0.5168, 0.4869, 0.6094], ["O", 0.0459, 0.6382, 0.7376], ["Si", 0.6817, 0.1047, 0.6943], ["O", 0.7478, 0.6297, 0.905], ["O", 0.1547, 0.6218, 0.4278], ["O", 0.8992, 0.7642, 0.5091], ["O", 0.8753, 0.397, 0.984], ["O", 0.2381, 0.027, 0.9606], ["Ta", 0.2198, 0.959, 0.9081], ["Ta", 0.2403, 0.2473, 0.8535], ["O", 0.7227, 0.1669, 0.6534], ["O", 0.8674, 0.8503, 0.5895], ["O", 0.0487, 0.0246, 0.602], ["O", 0.8263, 0.2408, 0.5813], ["O", 0.6117, 0.9073, 0.7562], ["O", 0.7012, 0.7664, 0.4632], ["Ta", 0.2977, 0.9474, 0.7266], ["O", 0.382, 0.9002, 0.9084], ["Ta", 0.048, 0.8394, 0.5154], ["Si", 0.6237, 0.5034, 0.5123], ["O", 0.9228, 0.4329, 0.5549], ["O", 0.2002, 0.4283, 0.6661], ["Ta", 0.6374, 0.1021, 0.4937], ["O", 0.5941, 0.3649, 0.8323], ["Si", 0.5674, 0.8701, 0.7114], ["O", 0.5997, 0.1692, 0.5443], ["O", 0.0052, 0.4933, 0.8028], ["O", 0.866, 0.7836, 0.7192], ["Ta", 0.1539, 0.1596, 0.6043], ["Ta", 0.7746, 0.7824, 0.7671], ["Si", 0.4737, 0.3801, 0.8062], ["O", 0.994, 0.9156, 0.6703], ["O", 0.9323, 0.6772, 0.9543], ["O", 0.8303, 0.388, 0.4416], ["O", 0.1968, 0.4336, 0.8382], ["O", 0.2728, 0.2811, 0.6117], ["O", 0.1215, 0.1695, 0.6643], ["O", 0.2006, 0.8544, 0.8611], ["O", 0.7931, 0.0614, 0.7217], ["O", 0.7091, 0.021, 0.59], ["Ta", 0.8695, 0.4172, 0.4993], ["Ta", 0.6711, 0.1935, 0.597], ["O", 0.5086, 0.1417, 0.6203], ["O", 0.6011, 0.1939, 0.7214], ["O", 0.9439, 0.264, 0.4961], ["O", 0.2712, 0.6302, 0.8704], ["O", 0.0984, 0.2987, 0.8836], ["O", 0.5155, 0.8854, 0.608], ["Si", 0.5203, 0.8772, 0.8963], ["O", 0.3474, 0.0388, 0.6817], ["O", 0.9727, 0.1155, 0.7668], ["O", 0.1525, 0.8037, 0.4752], ["O", 0.1936, 0.0657, 0.7467], ["O", 0.1124, 0.2831, 0.7363], ["O", 0.8169, 0.9954, 0.8814], ["O", 0.3501, 0.3987, 0.8913], ["O", 0.6023, 0.9824, 0.6817], ["O", 0.7251, 0.782, 0.6411], ["O", 0.9216, 0.7766, 0.8844], ["O", 0.1793, 0.8332, 0.7165], ["Si", 0.8871, 0.6546, 0.9088], ["O", 0.3891, 0.8755, 0.9927], ["O", 0.5265, 0.918, 0.8469], ["O", 0.0446, 0.7113, 0.6465], ["O", 0.5443, 0.5235, 0.4725], ["O", 0.6402, 0.7405, 0.7097], ["O", 0.8862, 0.6849, 0.7925], ["O", 0.2723, 0.1071, 0.8802], ["Si", 0.1062, 0.1656, 0.7648], ["Si", 0.8071, 0.4438, 0.676], ["O", 0.5633, 0.7419, 0.8948], ["O", 0.5112, 0.3799, 0.7586], ["O", 0.4125, 0.5041, 0.821], ["O", 0.7485, 0.588, 0.5093], ["O", 0.7656, 0.1388, 0.9407], ["O", 0.5158, 0.0046, 0.472], ["O", 0.0935, 0.8459, 0.9394], ["Si", 0.2365, 0.7357, 0.8382], ["O", 0.1276, 0.6939, 0.8092], ["Ta", 0.4986, 0.8373, 0.801], ["O", 0.6192, 0.1003, 0.9938], ["O", 0.8766, 0.3334, 0.8465], ["O", 0.6817, 0.5391, 0.967]]}, "structure_after_r2scan": {"lattice_angstrom": [[11.229, 0.0, 0.0], [0.0, 11.229, 0.0], [0.0, 0.0, 33.267]], "sites_fractional": [["Ge", 0.9771, 0.9866, 0.4094], ["Ge", 0.2624, 0.2653, 0.424], ["Ge", 0.0216, 0.5246, 0.4228], ["Ge", 0.2305, 0.7549, 0.4225], ["Ge", 0.4623, 0.9538, 0.4236], ["Ge", 0.7474, 0.2614, 0.4139], ["Ge", 0.4763, 0.4734, 0.4242], ["Ge", 0.7696, 0.7843, 0.4145], ["Ge", 0.3681, 0.1154, 0.3837], ["Ge", 0.3673, 0.6249, 0.3838], ["Ge", 0.8621, 0.1266, 0.3732], ["Ge", 0.8713, 0.6225, 0.3806], ["Si", 0.1226, 0.3758, 0.3822], ["Si", 0.1245, 0.8755, 0.3754], ["Si", 0.6166, 0.3822, 0.3773], ["Si", 0.6174, 0.8802, 0.3776], ["Si", 0.249, 0.9996, 0.3372], ["Si", 0.2488, 0.4975, 0.3395], ["Si", 0.7401, 0.9977, 0.3353], ["Si", 0.7472, 0.4998, 0.3377], ["Ge", 0.0031, 0.2527, 0.3377], ["Ge", 0.998, 0.7475, 0.3369], ["Ge", 0.4958, 0.2452, 0.3389], ["Ge", 0.4985, 0.7436, 0.3387], ["Ge", 0.1264, 0.1236, 0.2953], ["Ge", 0.3736, 0.3764, 0.2953], ["Ge", 0.1264, 0.6236, 0.2953], ["Ge", 0.3736, 0.8764, 0.2953], ["Ge", 0.6264, 0.1236, 0.2953], ["Ge", 0.8736, 0.3764, 0.2953], ["Ge", 0.6264, 0.6236, 0.2953], ["Ge", 0.8736, 0.8764, 0.2953], ["Ge", 0.0014, 0.9986, 0.2522], ["Ge", 0.2486, 0.2514, 0.2522], ["Ge", 0.0014, 0.4986, 0.2522], ["Ge", 0.2486, 0.7514, 0.2522], ["Ge", 0.5014, 0.9986, 0.2522], ["Ge", 0.7486, 0.2514, 0.2522], ["Ge", 0.5014, 0.4986, 0.2522], ["Ge", 0.7486, 0.7514, 0.2522], ["Ge", 0.3736, 0.1236, 0.21], ["Ge", 0.3736, 0.6236, 0.21], ["Ge", 0.8736, 0.1236, 0.21], ["Ge", 0.8736, 0.6236, 0.21], ["Si", 0.1264, 0.3764, 0.21], ["Si", 0.1264, 0.8764, 0.21], ["Si", 0.6264, 0.3764, 0.21], ["Si", 0.6264, 0.8764, 0.21], ["Si", 0.2486, 0.9986, 0.1688], ["Si", 0.2486, 0.4986, 0.1688], ["Si", 0.7486, 0.9986, 0.1688], ["Si", 0.7486, 0.4986, 0.1688], ["Ge", 0.0014, 0.2514, 0.1688], ["Ge", 0.0014, 0.7514, 0.1688], ["Ge", 0.5014, 0.2514, 0.1688], ["Ge", 0.5014, 0.7514, 0.1688], ["Ge", 0.1264, 0.1236, 0.1266], ["Ge", 0.3736, 0.3764, 0.1266], ["Ge", 0.1264, 0.6236, 0.1266], ["Ge", 0.3736, 0.8764, 0.1266], ["Ge", 0.6264, 0.1236, 0.1266], ["Ge", 0.8736, 0.3764, 0.1266], ["Ge", 0.6264, 0.6236, 0.1266], ["Ge", 0.8736, 0.8764, 0.1266], ["Ge", 0.0036, 0.9967, 0.081], ["Ge", 0.249, 0.2497, 0.083], ["Ge", 0.9976, 0.5017, 0.0843], ["Ge", 0.2477, 0.7517, 0.0835], ["Ge", 0.5049, 0.0008, 0.0826], ["Ge", 0.7502, 0.2491, 0.0845], ["Ge", 0.5015, 0.4971, 0.0838], ["Ge", 0.7502, 0.754, 0.0827], ["Ge", 0.3721, 0.1244, 0.0403], ["Ge", 0.3799, 0.6285, 0.0428], ["Ge", 0.871, 0.1213, 0.0391], ["Ge", 0.8734, 0.6231, 0.0409], ["Si", 0.1371, 0.3896, 0.0428], ["Si", 0.13, 0.8734, 0.0379], ["Si", 0.6296, 0.3737, 0.0436], ["Si", 0.6486, 0.896, 0.0402], ["Si", 0.2836, 0.971, 0.001], ["Si", 0.2417, 0.5266, 0.0013], ["Si", 0.7471, 0.0339, 0.9883], ["Si", 0.7588, 0.4838, 0.0031], ["Ge", 0.9681, 0.2972, 0.013], ["Ge", 0.025, 0.7159, 0.9965], ["Ge", 0.5238, 0.2324, 0.002], ["Ge", 0.5046, 0.7753, 0.0082], ["O", 0.787, 0.5697, 0.6857], ["O", 0.3426, 0.7205, 0.8096], ["O", 0.8918, 0.8719, 0.4326], ["O", 0.4439, 0.3807, 0.6572], ["O", 0.7202, 0.3122, 0.7738], ["Si", 0.7565, 0.714, 0.5018], ["O", 0.5842, 0.5813, 0.6405], ["Ta", 0.0608, 0.2996, 0.6725], ["O", 0.6615, 0.1824, 0.4496], ["O", 0.5925, 0.3187, 0.6], ["Ta", 0.4399, 0.97, 0.634], ["O", 0.3796, 0.3579, 0.4408], ["Ta", 0.0026, 0.4076, 0.8581], ["O", 0.3519, 0.8541, 0.4393], ["O", 0.6107, 0.6941, 0.7916], ["O", 0.5565, 0.5092, 0.5534], ["O", 0.1341, 0.1806, 0.8031], ["Si", 0.315, 0.3638, 0.6368], ["O", 0.484, 0.2959, 0.953], ["O", 0.5084, 0.5222, 0.9222], ["O", 0.3432, 0.4573, 0.599], ["O", 0.1374, 0.6091, 0.982], ["O", 0.8583, 0.9365, 0.9681], ["O", 0.5688, 0.7338, 0.9622], ["Ta", 0.7204, 0.2519, 0.8296], ["Ta", 0.9359, 0.8914, 0.9185], ["Si", 0.6109, 0.6274, 0.9305], ["Si", 0.7004, 0.0456, 0.9037], ["Ta", 0.0129, 0.7327, 0.696], ["Si", 0.62, 0.309, 0.739], ["O", 0.6733, 0.1542, 0.873], ["O", 0.0046, 0.3496, 0.6202], ["O", 0.6716, 0.3824, 0.7008], ["O", 0.6984, 0.3603, 0.5095], ["O", 0.3248, 0.992, 0.5944], ["O", 0.0269, 0.0792, 0.4494], ["O", 0.1433, 0.1559, 0.5549], ["Ta", 0.0179, 0.8134, 0.6106], ["Si", 0.4224, 0.416, 0.936], ["O", 0.1019, 0.7531, 0.5624], ["O", 0.6817, 0.7679, 0.5397], ["O", 0.7575, 0.1075, 0.8026], ["O", 0.8127, 0.8953, 0.7884], ["O", 0.9632, 0.5266, 0.8946], ["O", 0.9787, 0.5085, 0.4755], ["O", 0.3623, 0.257, 0.8196], ["O", 0.3762, 0.8991, 0.762], ["O", 0.3187, 0.458, 0.9674], ["O", 0.4301, 0.8436, 0.6876], ["O", 0.0507, 0.9754, 0.5179], ["Si", 0.0052, 0.6026, 0.7861], ["Ta", 0.7018, 0.8406, 0.5901], ["O", 0.9124, 0.3664, 0.6937], ["Si", 0.8298, 0.0307, 0.7709], ["Ta", 0.0782, 0.1422, 0.4982], ["Si", 0.8808, 0.3628, 0.5962], ["O", 0.5842, 0.9626, 0.9117], ["O", 0.0422, 0.0051, 0.8975], ["O", 0.2082, 0.2148, 0.4732], ["O", 0.7875, 0.4205, 0.629], ["Si", 0.6852, 0.6516, 0.6653], ["O", 0.7647, 0.992, 0.4998], ["Si", 0.3018, 0.4828, 0.8585], ["Ta", 0.5133, 0.46, 0.6078], ["O", 0.0307, 0.6115, 0.7384], ["Si", 0.683, 0.0918, 0.6954], ["O", 0.7435, 0.6139, 0.9062], ["O", 0.1532, 0.6081, 0.4261], ["O", 0.8971, 0.7415, 0.5042], ["O", 0.8664, 0.3914, 0.987], ["O", 0.2385, 0.0212, 0.9578], ["Ta", 0.2057, 0.9369, 0.9077], ["Ta", 0.2178, 0.2228, 0.849], ["O", 0.7299, 0.1578, 0.6562], ["O", 0.8801, 0.8287, 0.5825], ["O", 0.0956, 0.9578, 0.605], ["O", 0.8232, 0.234, 0.5845], ["O", 0.5949, 0.8803, 0.7536], ["O", 0.695, 0.7503, 0.4604], ["Ta", 0.2773, 0.9225, 0.7178], ["O", 0.3681, 0.8721, 0.9067], ["Ta", 0.0479, 0.8124, 0.5126], ["Si", 0.621, 0.4825, 0.5104], ["O", 0.8943, 0.4392, 0.5558], ["O", 0.2023, 0.39, 0.667], ["Ta", 0.6391, 0.082, 0.4937], ["O", 0.5765, 0.3375, 0.8349], ["Si", 0.5622, 0.8548, 0.7072], ["O", 0.6038, 0.1386, 0.5465], ["O", 0.9934, 0.4702, 0.8048], ["O", 0.8564, 0.7639, 0.7212], ["Ta", 0.1913, 0.101, 0.6039], ["Ta", 0.7596, 0.7545, 0.767], ["Si", 0.459, 0.3592, 0.8078], ["O", 0.9783, 0.8709, 0.6654], ["O", 0.9209, 0.7056, 0.9521], ["O", 0.8389, 0.3551, 0.4434], ["O", 0.1842, 0.4131, 0.8414], ["O", 0.2914, 0.2334, 0.6177], ["O", 0.0895, 0.1516, 0.6495], ["O", 0.1893, 0.8415, 0.8569], ["O", 0.786, 0.0412, 0.7248], ["O", 0.7261, 0.9995, 0.5945], ["Ta", 0.8691, 0.4013, 0.4986], ["Ta", 0.673, 0.1679, 0.5982], ["O", 0.5201, 0.1052, 0.6251], ["O", 0.5948, 0.174, 0.7225], ["O", 0.9604, 0.2571, 0.5057], ["O", 0.2563, 0.614, 0.8704], ["O", 0.0758, 0.2706, 0.8803], ["O", 0.5374, 0.852, 0.6085], ["Si", 0.505, 0.8548, 0.8932], ["O", 0.3094, 0.0197, 0.6725], ["O", 0.9682, 0.0624, 0.7702], ["O", 0.1556, 0.7843, 0.4735], ["O", 0.1817, 0.0327, 0.7438], ["O", 0.0801, 0.2359, 0.7271], ["O", 0.8066, 0.961, 0.8878], ["O", 0.3426, 0.3902, 0.8942], ["O", 0.6091, 0.9688, 0.6813], ["O", 0.7443, 0.7487, 0.6364], ["O", 0.9196, 0.757, 0.8808], ["O", 0.169, 0.7985, 0.7094], ["Si", 0.8819, 0.6452, 0.9087], ["O", 0.3845, 0.8718, 0.993], ["O", 0.5061, 0.8914, 0.8427], ["O", 0.0369, 0.6649, 0.6454], ["O", 0.5358, 0.5097, 0.4729], ["O", 0.6279, 0.725, 0.7035], ["O", 0.8694, 0.6574, 0.7931], ["O", 0.2566, 0.0886, 0.8761], ["Si", 0.0884, 0.1323, 0.7598], ["Si", 0.7913, 0.4256, 0.6779], ["O", 0.5578, 0.7224, 0.8915], ["O", 0.4973, 0.3575, 0.7604], ["O", 0.3998, 0.4839, 0.8225], ["O", 0.7436, 0.5682, 0.5056], ["O", 0.7433, 0.1082, 0.9447], ["O", 0.5153, 0.9885, 0.4731], ["O", 0.1035, 0.8326, 0.9369], ["Si", 0.2205, 0.7172, 0.8374], ["O", 0.1094, 0.6726, 0.8097], ["Ta", 0.4814, 0.805, 0.7975], ["O", 0.6124, 0.0994, 0.001], ["O", 0.8547, 0.3297, 0.8505], ["O", 0.6754, 0.5414, 0.9701]]}, "definitions": "The barrier for holes is the channel's valence edge less the insulator's, and that for electrons is the insulator's conduction edge less the channel's. By our own rule, the glass's valence edge passes over one filled level for every 20 anions, which in oxides usually puts it 0.2 to 0.7 eV under the highest, and with nitrogen can put it further. Its conduction edge passes over up to as many empty levels that are spread over fewer than ten atoms.", "run_times": ["r²SCAN and HSE06 on the channel's crystal in our DFT code (8 atoms): 227 s on 16 vCPUs (AMD EPYC).", "melt, quench and vibrations of the glass with PET-MAD, 6 runs (104 atoms): 1,718 to 2,191 s each on 4 vCPUs (AMD EPYC).", "r²SCAN relaxation of the glass in our DFT code, 6 runs (104 atoms): 182 to 539 s each on 16 vCPUs (AMD EPYC, Intel Xeon).", "levels of the glass in our DFT code, once with HSE06 and twice with dielectric-dependent PBE0, 6 runs (104 atoms): 229 to 577 s each on 16 vCPUs (AMD EPYC, Intel Xeon).", "melt and quench of the insulator on the channel with PET-MAD, 10 runs (234 atoms): 808 to 2,080 s each on 16 vCPUs (AMD EPYC).", "r²SCAN relaxation of the stack in our DFT code, 10 runs (234 atoms): 269 to 484 s each on 16 vCPUs (AMD EPYC, Intel Xeon)."]}